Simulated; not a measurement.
{"series": "Capture at the levels of S_O–W_Hf in monoclinic HfO₂", "what_changes": "the charge", "about": "These values are gathered from the members' own records, and the series may have further members that aren't given here. A pair of members is compared in the methods that have both. The methods disagree on it if two put it in opposite orders, each by more than any stated margin, and it's otherwise too close to tell if one is within that margin. Signs are counted likewise. A percentage is null where the mean size is within the margin. Agreement between methods doesn't show that they're right.", "quantities": [{"quantity": "the level above the valence band, in eV", "methods_and_checks": ["DFT, in supercells of 120 to 224 sites, with the screened hybrid HSE06, r²SCAN with 1/ε∞ of exact exchange (DD-r²SCAN), the middle-range hybrid HISS and plain r²SCAN. Each has its own band edges and its own curves, along the line between the two charges' minima. A small v is a vacancy. HSE06's levels passed their lab check, missing 55 measured ones, mostly in Si, Ge and GaN, by 0.13 eV on average (10% of the gap), while HISS's and r²SCAN's failed it. HSE06's differences within a host missed by 0.14 eV, nearly their own mean size, its only three in oxides were about 0.4 eV too shallow, and no gate oxide or silicon nitride was checked."], "members": [{"member": "(+3/+2)", "note": "Its own record has further notes. In S_O–W_Hf(+3), S has left its site.", "HSE06": 1.09, "DD-r²SCAN": 1.5, "HISS": 1.54, "r²SCAN": 0.39}, {"member": "(+2/+1)", "note": "Its own record has further notes.", "HSE06": 2.82, "DD-r²SCAN": 3.14, "HISS": 3.15, "r²SCAN": 2.21}, {"member": "(+1/0)", "note": "Its own record has further notes.", "HSE06": 3.22, "DD-r²SCAN": 3.53, "HISS": 3.66, "r²SCAN": 2.54}, {"member": "(-2/-3)", "note": "Its own record has further notes.", "HSE06": 5.31, "DD-r²SCAN": 5.88, "HISS": 6.13, "r²SCAN": 4.46}], "agreement": {"margin": 0.03, "all methods": {"on_each_member's_sign": {"agree": 4, "disagree": 0}, "on_each_pair's_order": {"agree": 6, "disagree": 0}}, "DD-r²SCAN against HSE06": {"on_each_member's_sign": {"agree": 4, "disagree": 0}, "on_each_pair's_order": {"agree": 6, "disagree": 0}, "mean_difference": 0.403, "mean_absolute_difference_as_percent_of_the_mean_size": 12.9, "mean_absolute_difference_in_changes_between_members_as_percent_of_their_mean_size": 6.7}, "HISS against HSE06": {"on_each_member's_sign": {"agree": 4, "disagree": 0}, "on_each_pair's_order": {"agree": 6, "disagree": 0}, "mean_difference": 0.51, "mean_absolute_difference_as_percent_of_the_mean_size": 16.4, "mean_absolute_difference_in_changes_between_members_as_percent_of_their_mean_size": 11.3}, "r²SCAN against HSE06": {"on_each_member's_sign": {"agree": 4, "disagree": 0}, "on_each_pair's_order": {"agree": 6, "disagree": 0}, "mean_difference": -0.71, "mean_absolute_difference_as_percent_of_the_mean_size": 22.8, "mean_absolute_difference_in_changes_between_members_as_percent_of_their_mean_size": 5.7}}}, {"quantity": "the mean of the two charges' relaxation energies, in eV", "methods_and_checks": ["DFT, in supercells of 120 to 224 sites, with the screened hybrid HSE06, r²SCAN with 1/ε∞ of exact exchange (DD-r²SCAN), the middle-range hybrid HISS and plain r²SCAN. Each has its own band edges and its own curves, along the line between the two charges' minima. A small v is a vacancy. These missed their lab check: 20 in HSE06, mostly in GaN, were too large by 0.17 eV on average (53% of their mean), as an offset and not a factor, though changes within a host were good to 28%."], "members": [{"member": "(+3/+2)", "note": "Its own record has further notes. In S_O–W_Hf(+3), S has left its site. r²SCAN's rests on an extended curve.", "DD-r²SCAN": 1.3, "HISS": 1.37, "r²SCAN": 1.08}, {"member": "(+2/+1)", "note": "Its own record has further notes.", "HSE06": 0.86, "DD-r²SCAN": 0.88, "HISS": 0.92, "r²SCAN": 0.77}, {"member": "(+1/0)", "note": "Its own record has further notes.", "HSE06": 0.78, "DD-r²SCAN": 0.82, "r²SCAN": 0.72}, {"member": "(-2/-3)", "note": "Its own record has further notes.", "HSE06": 0.81, "DD-r²SCAN": 0.8, "HISS": 0.84, "r²SCAN": 0.68}]}, {"quantity": "the classical barrier to capturing an electron, in eV, where the level is in the gap and the curves give one under 2.5", "methods_and_checks": ["DFT, in supercells of 120 to 224 sites, with the screened hybrid HSE06, r²SCAN with 1/ε∞ of exact exchange (DD-r²SCAN), the middle-range hybrid HISS and plain r²SCAN. Each has its own band edges and its own curves, along the line between the two charges' minima. A small v is a vacancy. These missed their lab check: half of 16 in HSE06 were 0.12 to 2.3 eV where the measured activation energy is under 0.09, so a high one doesn't show that the real capture is slow."], "members": [{"member": "(+3/+2)", "note": "Its own record has further notes. In S_O–W_Hf(+3), S has left its site. HSE06's and DD-r²SCAN's rest on an extended curve."}, {"member": "(+2/+1)", "note": "Its own record has further notes. HSE06's, DD-r²SCAN's, HISS's and r²SCAN's rest on an extended curve."}, {"member": "(+1/0)", "note": "Its own record has further notes."}, {"member": "(-2/-3)", "note": "Its own record has further notes.", "HSE06": 0.05, "DD-r²SCAN": 0.0, "HISS": 0.04}]}, {"quantity": "the classical barrier to capturing a hole, in eV, where the level is in the gap and the curves give one under 2.5", "methods_and_checks": ["DFT, in supercells of 120 to 224 sites, with the screened hybrid HSE06, r²SCAN with 1/ε∞ of exact exchange (DD-r²SCAN), the middle-range hybrid HISS and plain r²SCAN. Each has its own band edges and its own curves, along the line between the two charges' minima. A small v is a vacancy. These missed their lab check: half of 16 in HSE06 were 0.12 to 2.3 eV where the measured activation energy is under 0.09, so a high one doesn't show that the real capture is slow."], "members": [{"member": "(+3/+2)", "note": "Its own record has further notes. In S_O–W_Hf(+3), S has left its site.", "HSE06": 0.0, "DD-r²SCAN": 0.04, "HISS": 0.03}, {"member": "(+2/+1)", "note": "Its own record has further notes."}, {"member": "(+1/0)", "note": "Its own record has further notes. HSE06's and r²SCAN's rest on an extended curve."}, {"member": "(-2/-3)", "note": "Its own record has further notes. HSE06's is over 2.5."}]}]}